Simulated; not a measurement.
{"formula": "MgNiCo5O12", "space_group": "P1", "property": "relaxed structure and formation energy", "method": {"name": "r²SCAN+U+rVV10 (U = 2.4 eV on Ni and 2.3 eV on Co)", "program": "dft", "known_error": "On oxides and halides with a U in our tests, it missed measured formation enthalpies by 0.03 eV per atom and volumes by 2% on average. Its competing phases and elements may have used any of our builds. Put on one zero, their energies agreed within 0.13 meV per atom in nine of ten, but about one magnetic run in fifty ended in another state."}, "notes": ["The hull is built from a list of measured and predicted phases of these elements, in the same method. Most of those were relaxed by a learned potential and then loosely by DFT, which in a few left the potential's cell as it was.", "The energies of the metals with a U, and of O₂, F₂ and Cl₂, each have a shift that is fitted to measured formation enthalpies.", "A label such as Co1 counts that element's sites, in the structure's order.", "The formation energy is relative to hcp Mg, Ni's fitted energy, Co's fitted energy and O₂'s fitted energy.", "In our tests on oxides, the gap in r²SCAN with a U missed measured ones by 0.5 eV on average, and was about as often too wide as too narrow.", "r²SCAN+U+rVV10 can choose the wrong magnetic order, or give one to a crystal that really has none."], "caution": "Some of these results are doubtful; see the notes after them.", "values": {"formation_energy_eV_per_atom": -1.122, "energy_above_hull_meV_per_atom": 136, "band_gap_eV": 1.47, "density_g_per_cm3": 5.1, "volume_Å3_per_atom": 9.76, "magnetic_order": "antiferromagnetic", "kind_of_order_is_decided_in_this_method": true, "net_moment_μB_per_formula_unit": 0.0, "dimensions_of_bonding": 2, "is_polar": true, "nearest_neighbours_Å": {"Co–O": 1.83, "Ni–O": 1.85, "Mg–O": 2.09}, "neighbours": {"Mg": "6 O (3 at 2.09, 1 at 2.11 and 2 at 2.12 Å) [MgO₆ octahedron, angles 78 to 102°]", "Ni": "6 O (3 at 1.85 and 3 at 1.88 Å) [NiO₆ octahedron, angles 84 to 101°]", "Co1, Co2, Co3, Co4 and Co5": "6 O at 1.83 to 1.95 Å [CoO₆ octahedron, angles 83 to 98°]", "O1, O5 and O10": "3 Co at 1.88 to 1.95 Å and 1 Mg at 2.09 Å", "O2, O6 and O9": "3 Co at 1.83 to 1.87 Å", "O3, O7 and O12": "1 Ni at 1.88 Å, 2 Co at 1.91 to 1.92 Å and 1 Mg at 2.11 to 2.12 Å", "O4, O8 and O11": "2 Co at 1.84 to 1.87 Å and 1 Ni at 1.85 Å"}, "shortest_distances_of_other_pairs_Å": {"Mg–Ni": 2.54, "Co–Co": 2.78, "Ni–Co": 2.79, "Mg–Co": 2.88}, "lowest_mixture_of_other_formulas": [{"formula": "Co3O4", "space_group": "Fd-3m", "share_of_atoms": 0.368, "formation_energy_eV_per_atom": -1.294, "structure_is_from": "the Materials Project"}, {"formula": "MgCo2O4", "space_group": "Fd-3m", "share_of_atoms": 0.368, "formation_energy_eV_per_atom": -1.768, "structure_is_from": "the Materials Project"}, {"formula": "O2", "share_of_atoms": 0.15}, {"formula": "Ni7O8", "space_group": "Fm-3m", "share_of_atoms": 0.113, "formation_energy_eV_per_atom": -1.155, "structure_is_from": "our own calculations"}], "energy_above_that_mixture_meV_per_atom": 136}, "structure": {"cell": {"a": 4.825, "b": 4.826, "c": 9.331, "alpha": 85.14, "beta": 80.11, "gamma": 60}, "sites": [["Mg", "1a", 0.0889, -0.1592, 0.0021], ["Ni", "1a", 0.1809, 0.8394, 0.7259], ["Co", "1a", 0.0018, 0.1722, 0.2628], ["Co", "1a", 0.3357, 0.5032, 0.2659], ["Co", "1a", 0.5101, 0.1728, 0.7386], ["Co", "1a", 0.6658, 0.8381, 0.2659], ["Co", "1a", 0.844, 0.5061, 0.7367], ["O", "1a", 0.0385, 0.5167, 0.1531], ["O", "1a", -0.0322, 0.8362, 0.3649], ["O", "1a", 0.1394, 0.1588, 0.8436], ["O", "1a", 0.2085, 0.4998, 0.6334], ["O", "1a", 0.3656, 0.8333, 0.1539], ["O", "1a", 0.305, 0.1706, 0.3638], ["O", "1a", 0.4608, 0.5231, 0.8434], ["O", "1a", 0.5546, 0.8357, 0.6334], ["O", "1a", 0.6312, 0.5076, 0.3638], ["O", "1a", 0.7107, 0.1606, 0.1539], ["O", "1a", 0.8726, 0.1817, 0.6331], ["O", "1a", 0.8252, 0.8373, 0.8434]], "relaxed_in": "r²SCAN+U+rVV10 (U = 2.4 eV on Ni and 2.3 eV on Co)", "before_relaxation": {"source": "a calculated one from the Materials Project", "space_group": "P1", "cell": {"a": 4.879, "b": 4.885, "c": 9.994, "alpha": 89.62, "beta": 89.98, "gamma": 60.12}, "sites": [["Mg", "1a", 0, 0, 0], ["Ni", "1a", 0.1728, 0.834, 0.7406], ["Co", "1a", 0.0029, 0.1741, 0.2575], ["Co", "1a", 0.3357, 0.5044, 0.2524], ["Co", "1a", 0.5032, 0.171, 0.7471], ["Co", "1a", 0.6698, 0.8374, 0.2523], ["Co", "1a", 0.8354, 0.504, 0.7444], ["O", "1a", 0.002, 0.5087, 0.1531], ["O", "1a", 0.0035, 0.8296, 0.3466], ["O", "1a", 0.1618, 0.1612, 0.8468], ["O", "1a", 0.1675, 0.502, 0.6512], ["O", "1a", 0.3259, 0.8424, 0.151], ["O", "1a", 0.3441, 0.1706, 0.3467], ["O", "1a", 0.5013, 0.5082, 0.8436], ["O", "1a", 0.5083, 0.8351, 0.6513], ["O", "1a", 0.6638, 0.5108, 0.3466], ["O", "1a", 0.6772, 0.1676, 0.1508], ["O", "1a", 0.8331, 0.1771, 0.651], ["O", "1a", 0.848, 0.8379, 0.8464]]}}, "notes_on_the_results": {"notes": ["DFT reaches this structure both by itself and after a learned potential has taken the relaxation's first steps. No distortion of lower symmetry was looked for, except any that an order of spins or orbitals brings, so the crystal may be unstable against one.", "The crystal's relaxation moved far from the starting structure.", "The crystal's structure is within 0.1 Å of space group Cm.", "Through its 6 O, Mg shares a face with 1 Ni, edges with 3 Co, and corners with 9 Co. Through its 6 O, Ni shares a face with 1 Mg, and edges with 6 Co. Through their 6 O, Co1, Co2 and Co4 each share edges with 1 Mg and 6 Co, and a corner with 1 Mg. Through their 6 O, Co3 and Co5 each share edges with 3 Ni and 3 Co, and corners with 3 Mg.", "The strongest bonds, judged by their lengths, form layers, and the shortest contact between those is O–O at 2.92 Å.", "Another structure of this formula, one from the Materials Project in space group P31m, lies 3 meV per atom above the crystal, which counts as a tie, and has nearly the same volume.", "Occupations of the d shells' natural orbitals, out of 1 for each spin, with U = 2.3 eV on Co and 2.4 eV on Ni: Ni, 1.00 × 2, 0.99, 0.55, 0.54 in both spins; Co1, 0.99 × 2, 0.97, 0.35, 0.33 in both spins; Co2, majority 1.00, 0.99 × 2, 0.55, 0.54 and minority 0.99 × 2, 0.44, 0.39, 0.19; Co3, 0.99 × 2, 0.97, 0.34 × 2 in both spins. Other sites are left out.", "The electrons with a U may settle in several states, and this is the lowest that a search found in this cell.", "Whether the band gap is direct is left open, since the calculated cell, of 38 atoms, is nearly 6 copies of a smaller one, whose bands it folds together."]}, "run_times": {"relaxation_and_ground_state": ["The learned potential PET-OMat, first guess at the structure, which DFT may not use (19 atoms): 10 s on 4 vCPUs (Intel Xeon).", "r²SCAN+U+rVV10 single point, 63 runs: from 5 s (19 atoms, 60 k-points, light settings) to 7.0 min (19 atoms, 168 k-points, spin-polarised, light settings) on 16 vCPUs, summing to 62 min.", "r²SCAN+U+rVV10 search for the lowest filling of the orbitals, 3 runs (19 atoms, 18 k-points, spin-polarised, light settings): 16 to 44 min each on 4 vCPUs (Intel Xeon), summing to 78 min.", "r²SCAN+U+rVV10 search for the lowest filling of the orbitals (38 atoms, 8 k-points, spin-polarised, light settings): 44 s on 16 vCPUs (Intel Xeon).", "r²SCAN+U+rVV10 single point, 7 runs (19 atoms, spin-polarised): from 2.2 min (60 k-points) to 16 min (168 k-points, light settings) on 16 vCPUs, summing to 37 min.", "r²SCAN+U+rVV10 relaxation, 11 runs: from 15 s (19 atoms, 32 k-points, spin-polarised, 2 steps) to 3.6 min (19 atoms, 224 k-points, 10 steps) on 16 vCPUs, summing to 15 min.", "r²SCAN+U+rVV10 single point with band energies, 3 runs (38 atoms, 112 k-points, spin-polarised): from 99 s (bands at 52 k-points) to 2.5 min (bands at 30 k-points) on 16 vCPUs, summing to 6.0 min.", "Together these used 37 vCPU-hours."]}}